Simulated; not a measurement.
{"formula": "Cs3Ho3PuS8", "space_group": "R-3m", "property": "band gap", "method": {"name": "HSE06, without phonons or spin–orbit coupling", "program": "our DFT code", "known_error": "We have no test on such magnets, and in our tests on four magnetic dioxides of actinides HSE06 missed the measured gap by 0.3 eV on average."}, "notes": ["The least direct gap is taken within one spin.", "Real 4f levels can lie within the gap, and absorb light below it.", "Spin–orbit coupling, which is left out, splits a partly filled f shell, and may change this gap markedly.", "Coordinates of k are in the reciprocal axes of the conventional cell.", "The remaining notes are on the crystal's structure and ground state.", "Ho is calculated as trivalent, with its 4f electrons held in the core, so their moment and levels are left out. Its PAW file is pslibrary's, regenerated with an added f projector that was set by agreement with VASP.", "A partly filled 5f shell has several states in r²SCAN, and a calculation can end in one that is up to 0.1 eV per atom above the lowest, with another gap and another ranking of the magnetic orders.", "r²SCAN puts the filled 5f levels of plutonium too high and the empty ones too low, so the real gap may be much wider than r²SCAN's.", "The ground state's values with spin–orbit coupling are our DFT code's without it, plus the changes that VASP finds in r²SCAN, since our DFT code can't add it with our PAW files that hold 4f electrons in the core.", "r²SCAN+rVV10 can choose the wrong magnetic order, or give one to a crystal that really has none."], "caution": "The crystal's structure or ground state is in some doubt; see the notes after the results.", "structure": {"cell": {"a": 7.995, "c": 24.378}, "sites": [["Cs", "9d", 0.5, 0, 0.5], ["Ho", "9e", 0.5, 0, 0], ["Pu", "3a", 0, 0, 0], ["S", "6c", 0, 0, 0.2733], ["S", "18h", 0.165, 0.835, 0.0595]], "relaxed_in": "r²SCAN+rVV10", "starting_structure": "a calculated one from the Alexandria database"}, "values": {"band_gap_eV": 1.94, "gap_type": "indirect", "valence_top_at": "Γ", "conduction_bottom_at": "zone-boundary point k = (0, 0.5, 1)", "least_direct_gap_eV": 2.08, "least_direct_gap_at": "zone-boundary point k = (0, 0, 1.5)", "band_gap_with_spin_orbit_eV": null}, "ground_state": {"method": "r²SCAN+rVV10", "program": "our DFT code", "energy_above_hull_meV_per_atom": 7, "band_gap_eV": 0.82, "band_gap_with_spin_orbit_eV": 1.01, "magnetic_order_without_4f_moments": "ferromagnetic", "kind_of_order_is_decided_in_this_method": false}, "notes_on_the_results": {"notes": ["Both edges belong to the majority spin.", "HSE06 with spin–orbit coupling isn't set up here for magnets. The change that the coupling makes in VASP's r²SCAN would leave a gap of 2.13 eV, but what it does to this partly filled shell there needn't hold in HSE06.", "The remaining notes are on the crystal's structure and ground state.", "The ground state's moments on plutonium are the spins alone, without the orbital moments that spin–orbit coupling brings. The real moments on plutonium, and their order, may be quite different, or they may vanish.", "The magnetic order is undecided, since the lowest states are too close to rank with confidence.", "The gap depends on the order: in r²SCAN+rVV10 and on the same k-points, another state, with opposed spins and no net moment, has a gap that is 0.13 eV wider.", "The ground state's band edges weren't searched for again with spin–orbit coupling, so its gap with that may be too wide."]}, "run_times": {"this_property": ["Our DFT code, HSE06 single point with band energies, 2 runs (15 atoms, 16 k-points, bands at 4 k-points, spin-polarised): 11 to 15 min each on 16 vCPUs (Intel Xeon).", "Our DFT code, PBEsol+U single point, 3 runs (15 atoms, 9 k-points, spin-polarised): 17 s to 1.7 min each on 4 vCPUs (Intel Xeon), summing to 3.1 min.", "Our DFT code, PBEsol+U search for the lowest filling of the orbitals (15 atoms, 9 k-points, spin-polarised, light settings): 3.0 min on 4 vCPUs (Intel Xeon).", "Together these used 7.3 vCPU-hours."]}}